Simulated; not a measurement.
{"subject": "A step of wet etching: the Si–N bond of Si(NHSiH₃)(NH₂)₂–NH₂, attacked in water by two HF, with 3 further water molecules", "context": "The cluster is a free molecule that stands for one site of silicon nitride, with no lattice to hold it. The etchant is met in concentrated HF. Clusters and etchants are crossed systematically, so this needn't be a workable etch, and one step's rate isn't a film's etch rate.", "cluster_smiles": "N[Si:1](N)(N[SiH3])[NH2:2]", "etchant_smiles": "[FH:3].F", "numbered_atoms": "1 is the centre, 2 leaves it, and 3 or an atom like it attacks. Protons on N, O, S and halogens are free to move, so the names are of the starting forms.", "total_charge": 0, "method": {"search": "A learned potential (OrbMol-v2), with a correction for the solvent that we fitted to DFT, searched at random for the complexes, intermediates and saddles, with protons passing directly or by way of the other molecules. It kept only paths on which the named etchant breaks the named bond, though a water may bind the centre too, and which leave the cluster's other bonds whole. So an attack by another of the molecules, on another bond or on a capping group may be faster. Most of that search ran on a quicker network that we taught to copy the potential, which then refined the lowest. All structures are closed shells, so no path by way of radicals, or of the solid's own electrons and holes, was searched.", "structures_and_vibrations": "B3LYP-D4 in PySCF, in a C-PCM continuum of water with SMD's radii (but at least 2 Å for metals), then converged the lowest candidates, followed each saddle downhill to both its ends by relaxations in short steps, and gave the vibrations, by differences of its forces. Its basis is def2-SVP on H to F, and def2-TZVP on heavier atoms without the main groups' f functions, with diffuse functions on N, chalcogens and halogens. Every structure, vibration and energy here is from DFT or beyond. ", "energies": "Final energies are single points by PySCF, in the def2-TZVPD basis with density fitting, in SMD's continuum of water at 25 °C, with SMD18's radii for Br and I and at least 2 Å for each metal. Elements past Kr have def2's scalar-relativistic core potentials, and there is no other relativity, no spin–orbit coupling and no counterpoise correction. The second continuum is C-PCM, with 1.2 times the van der Waals radii (1.32 Å for H, and at least 2.4 Å for metals) and no surface tensions. The values in a vacuum are on the same structures. There most ions with two or more negative charges don't bind their last electrons, which only the basis holds in. CCSD(T) is a composite estimate of its basis limit in a vacuum, with ωB97M-V's solvation energy added: Hartree–Fock in quadruple zeta, MP2's correlation extrapolated from triple and quadruple zeta (both by PySCF), and Psi4's DLPNO-CCSD(T) less its local MP2 in triple zeta, with its normal cut-offs, but for a tight one on pairs and looser ones on triples. The bases are jun-cc-pV(n+d)Z for H, B to F and Al to Cl, cc-pwCVnZ for the d block, and aug-cc-pwCVnZ less its highest diffuse shell for the heavier p block, with core potentials from Cu on. The d block's outer cores and the heavier p block's d shells are correlated, and other cores are frozen. On 14 small reactions of ours, the local approximation was 0.014 eV (0.6% of their mean size) from canonical CCSD(T) on average, and at most 0.04 eV (3%), and bound every complex a little too weakly.", "charges_and_bond_orders": "Charges, Wiberg's bond orders (both in intrinsic atomic orbitals) and frontier levels are ωB97M-V's in SMD. Atoms are numbered by their lines in that point's own structure, and angles are in degrees.", "free_energies": "A free energy adds to each method's energy the zero-point and thermal terms of a rigid rotor and harmonic oscillator, with Grimme's free-rotor entropy for soft modes, at 1 mol/L. Each state is the lowest arrangement that was found for it, with no symmetry number or entropy of conformers, so values are for one bond. Changes of conformer and of hydrogen bonds, the moves of protons away from an intermediate's centre or within the reactants' and products' complexes, and a metal's uptake of water are all taken to be fast.", "barriers_and_rates": "The barrier is the largest rise in free energy along the path, from the separate reactants, their complex, or any intermediate that is reached before that rise's top. B3LYP-D4, with estimated thermal terms, judges which minima off the path are so reached. But where such a minimum seemed deep enough to raise the barrier, and its way in lay within about 30 kJ/mol of that top, ωB97M-V at 25 °C settles it for all methods. Every method's barrier is along the path that is lowest by ωB97M-V, which needn't be its own lowest. Rates are Eyring's, with no tunnelling or recrossing. The continuum is that of pure water at 25 °C at every temperature, which is a rough stand-in for a hot or concentrated bath, and its own entropy is counted in the energy. Bringing molecules together costs a gas's entropy here, so a barrier from the separate reactants probably grows too fast with temperature, by roughly 15 kJ/mol in 100 K, and these rates give no reliable activation energy."}, "known_errors": "These calculations missed their check against measurements, in every method. On 31 measured rates of molecules in water, ωB97M-V's barriers are 13 kJ/mol (17%) off on average, which is over a hundredfold in rate. It orders 49 of 53 clearly different pairs of molecules' rates rightly, but its differences are about as far off as the measured ones are large. Against 19 etch rates of Si, Ge and their compounds, each taken as one site's barrier, it's 27 kJ/mol (30%) off, and orders only 16 of 21 clear pairs rightly, so it doesn't predict selectivities. Its 22 activation energies are 30 kJ/mol (51%) too low on average. No molecule tested an oxidation, fluoride's attack on Si, or any bond of Si or Ge but Si–O, and nothing tested HfO₂, ZrO₂, a low-k film or any III–V compound but AlN. For Si–N bonds, ωB97M-V's barriers are 38 kJ/mol (40%) too low on average against six etch rates of silicon nitride, and they wrongly make it faster than silica in dilute HF. In our own tests, three new searches in place of the one, with an earlier and less thorough way of following them up, moved 102 barriers by 4 kJ/mol (6%) on average, 13 of them by over 10, and by at most 26. Converging and vibrating the structures again in a triple-zeta basis on every atom moved 21 smaller cases' barriers by 1.2 kJ/mol (1.4%) on average, and by at most 4. The forces leave out the grid's response. Adding it, on a finer grid, moved 34 structures' free energies by 0.3 kJ/mol on average (0.4% of a typical barrier), and by at most 3.", "separate_reactants": {"about": "The zero of every level is the cluster alone at 1 mol/L, and the etchant together with its waters at 1 mol/L, each in the continuum. That leaves out the coming together of HF and HF from a dilute bath, whose free energy is +4 kJ/mol by ωB97M-V at 1 mol/L, from three waters round each.", "cluster": {"centre": "Si2", "centre's_charge": 1.74, "centre's_neighbours": [{"atoms": "Si2–N4", "group": "NH₂, which leaves", "length_ang": 1.72, "bond_order": 0.81, "charge": -1.05, "hydrogen_bonds_accepted": 0}, {"atoms": "Si2–N1", "group": "NH₂", "length_ang": 1.723, "bond_order": 0.79, "charge": -1.05, "hydrogen_bonds_accepted": 0, "angle_from_the_leaving_atom": 123}, {"atoms": "Si2–N3", "group": "NH₂", "length_ang": 1.719, "bond_order": 0.81, "charge": -1.06, "hydrogen_bonds_accepted": 0, "angle_from_the_leaving_atom": 104}, {"atoms": "Si2–N5", "group": "NH(Si)", "length_ang": 1.733, "bond_order": 0.74, "charge": -1.2, "hydrogen_bonds_accepted": 0, "angle_from_the_leaving_atom": 104}], "highest_filled_eV": -9.282, "lowest_empty_eV": 0.824}, "etchant_with_its_waters": {"molecules": "2 HF + 3 H₂O", "highest_filled_eV": -11.835}}, "mechanism": "associative: the centre takes a new group, and the bond breaks afterwards", "lowest_path_found": [{"point": "the reactants' complex", "molecules": "Si₂H₁₁N₄⁺ + HF₂⁻ + 3 H₂O", "free_energy_at_25_C_kJ_per_mol": {"ωB97M-V": -13.9, "PBE0-D3(BJ)": -19.1, "r²SCAN-D4": -19.6, "LC-ωPBE-D3(BJ)": -15.9, "ωB97M-V in C-PCM": -7.6}, "energy_without_thermal_terms_by_ωB97M-V_kJ_per_mol": -79.2, "centre": "Si2", "centre's_charge": 1.78, "centre's_neighbours": [{"atoms": "Si2–N6", "group": "NH₃, which leaves", "length_ang": 1.848, "bond_order": 0.54, "charge": -0.8, "hydrogen_bonds_accepted": 0}, {"atoms": "Si2–N1", "group": "NH₂", "length_ang": 1.683, "bond_order": 0.9, "charge": -1.04, "hydrogen_bonds_accepted": 0, "angle_from_the_leaving_atom": 110}, {"atoms": "Si2–N3", "group": "NH₂", "length_ang": 1.71, "bond_order": 0.82, "charge": -1.02, "hydrogen_bonds_accepted": 1, "angle_from_the_leaving_atom": 100}, {"atoms": "Si2–N4", "group": "NH(Si)", "length_ang": 1.705, "bond_order": 0.82, "charge": -1.19, "hydrogen_bonds_accepted": 0, "angle_from_the_leaving_atom": 107}]}, {"point": "saddle 1", "what": "Between the two ends of its descents, Si2–F7 forms.", "unstable_mode_per_cm": "106i", "that_mode_mostly_changes": ["Si2–F7"], "free_energy_at_25_C_kJ_per_mol": {"ωB97M-V": -0.1, "PBE0-D3(BJ)": 2.8, "r²SCAN-D4": -0.3, "LC-ωPBE-D3(BJ)": -2.7, "ωB97M-V in C-PCM": 10.7}, "energy_without_thermal_terms_by_ωB97M-V_kJ_per_mol": -58.1, "centre": "Si2", "centre's_charge": 1.75, "centre's_neighbours": [{"atoms": "Si2–N6", "group": "NH₃, which leaves", "length_ang": 1.878, "bond_order": 0.52, "charge": -0.78, "hydrogen_bonds_accepted": 0}, {"atoms": "Si2–N1", "group": "NH₂", "length_ang": 1.725, "bond_order": 0.8, "charge": -1.0, "hydrogen_bonds_accepted": 1, "angle_from_the_leaving_atom": 97}, {"atoms": "Si2–N3", "group": "NH₂", "length_ang": 1.697, "bond_order": 0.86, "charge": -1.03, "hydrogen_bonds_accepted": 0, "angle_from_the_leaving_atom": 98}, {"atoms": "Si2–N4", "group": "NH(Si)", "length_ang": 1.705, "bond_order": 0.79, "charge": -1.19, "hydrogen_bonds_accepted": 0, "angle_from_the_leaving_atom": 102}, {"atoms": "Si2–F7", "group": "F", "length_ang": 2.445, "bond_order": 0.13, "charge": -0.63, "hydrogen_bonds_accepted": 2, "angle_from_the_leaving_atom": 172}]}, {"point": "intermediate 1", "what": "an adduct", "molecules": "Si₂H₁₁N₄F + HF + 3 H₂O", "free_energy_at_25_C_kJ_per_mol": {"ωB97M-V": -48.9, "PBE0-D3(BJ)": -52.3, "r²SCAN-D4": -60.1, "LC-ωPBE-D3(BJ)": -49.1, "ωB97M-V in C-PCM": -45.6}, "energy_without_thermal_terms_by_ωB97M-V_kJ_per_mol": -130.4, "note": "It's the same molecule as intermediate 2, but for its conformer and any protons away from the centre, with a like group named as the one that leaves. So no saddle need be crossed between them.", "centre": "Si2", "centre's_charge": 1.77, "centre's_neighbours": [{"atoms": "Si2–N6", "group": "NH₃, which leaves", "length_ang": 2.004, "bond_order": 0.42, "charge": -0.78, "hydrogen_bonds_accepted": 0}, {"atoms": "Si2–N1", "group": "NH₂", "length_ang": 1.761, "bond_order": 0.73, "charge": -1.0, "hydrogen_bonds_accepted": 1, "angle_from_the_leaving_atom": 88}, {"atoms": "Si2–N3", "group": "NH₂", "length_ang": 1.764, "bond_order": 0.72, "charge": -0.99, "hydrogen_bonds_accepted": 1, "angle_from_the_leaving_atom": 88}, {"atoms": "Si2–N4", "group": "NH(Si)", "length_ang": 1.739, "bond_order": 0.75, "charge": -1.18, "hydrogen_bonds_accepted": 0, "angle_from_the_leaving_atom": 91}, {"atoms": "Si2–F8", "group": "F", "length_ang": 1.725, "bond_order": 0.47, "charge": -0.65, "hydrogen_bonds_accepted": 0, "angle_from_the_leaving_atom": 178}]}, {"point": "intermediate 2", "what": "an adduct", "molecules": "Si₂H₁₁N₄F + HF + 3 H₂O", "free_energy_at_25_C_kJ_per_mol": {"ωB97M-V": -48.9, "PBE0-D3(BJ)": -52.5, "r²SCAN-D4": -60.4, "LC-ωPBE-D3(BJ)": -49.4, "ωB97M-V in C-PCM": -45.5}, "energy_without_thermal_terms_by_ωB97M-V_kJ_per_mol": -130.2, "note": "It's the same molecule as intermediate 1, but for its conformer and any protons away from the centre, with a like group named as the one that leaves. So no saddle need be crossed between them.", "centre": "Si2", "centre's_charge": 1.77, "centre's_neighbours": [{"atoms": "Si2–N6", "group": "NH₂, which leaves", "length_ang": 1.761, "bond_order": 0.73, "charge": -1.0, "hydrogen_bonds_accepted": 1}, {"atoms": "Si2–N1", "group": "NH₃", "length_ang": 2.003, "bond_order": 0.42, "charge": -0.78, "hydrogen_bonds_accepted": 0, "angle_from_the_leaving_atom": 88}, {"atoms": "Si2–N3", "group": "NH₂", "length_ang": 1.764, "bond_order": 0.72, "charge": -0.99, "hydrogen_bonds_accepted": 1, "angle_from_the_leaving_atom": 119}, {"atoms": "Si2–N4", "group": "NH(Si)", "length_ang": 1.739, "bond_order": 0.75, "charge": -1.18, "hydrogen_bonds_accepted": 0, "angle_from_the_leaving_atom": 121}, {"atoms": "Si2–F7", "group": "F", "length_ang": 1.725, "bond_order": 0.47, "charge": -0.64, "hydrogen_bonds_accepted": 0, "angle_from_the_leaving_atom": 91}]}, {"point": "saddle 2", "what": "Between the two ends of its descents, H22 moves from O9 to N3 and H24 moves from F8 to O9.", "unstable_mode_per_cm": "610i", "that_mode_mostly_changes": ["N3–H22", "O9–H22"], "free_energy_at_25_C_kJ_per_mol": {"ωB97M-V": -41.2, "PBE0-D3(BJ)": -49.5, "r²SCAN-D4": -59.4, "LC-ωPBE-D3(BJ)": -46.3, "ωB97M-V in C-PCM": -34.7}, "energy_without_thermal_terms_by_ωB97M-V_kJ_per_mol": -120.7, "centre": "Si2", "centre's_charge": 1.78, "centre's_neighbours": [{"atoms": "Si2–N6", "group": "NH₂, which leaves", "length_ang": 1.752, "bond_order": 0.75, "charge": -1.0, "hydrogen_bonds_accepted": 1}, {"atoms": "Si2–N1", "group": "NH₃", "length_ang": 1.991, "bond_order": 0.43, "charge": -0.78, "hydrogen_bonds_accepted": 0, "angle_from_the_leaving_atom": 88}, {"atoms": "Si2–N3", "group": "NH₂", "length_ang": 1.796, "bond_order": 0.65, "charge": -0.93, "hydrogen_bonds_accepted": 1, "angle_from_the_leaving_atom": 118}, {"atoms": "Si2–N4", "group": "NH(Si)", "length_ang": 1.732, "bond_order": 0.77, "charge": -1.18, "hydrogen_bonds_accepted": 0, "angle_from_the_leaving_atom": 124}, {"atoms": "Si2–F7", "group": "F", "length_ang": 1.72, "bond_order": 0.47, "charge": -0.64, "hydrogen_bonds_accepted": 0, "angle_from_the_leaving_atom": 91}], "other_changing_bonds": [{"atoms": "N3–H22", "length_ang": 1.388, "bond_order": 0.35}, {"atoms": "F8–H24", "length_ang": 1.332, "bond_order": 0.26}, {"atoms": "O9–H22", "length_ang": 1.145, "bond_order": 0.5}, {"atoms": "O9–H24", "length_ang": 1.074, "bond_order": 0.58}]}, {"point": "intermediate 3", "what": "an adduct", "molecules": "Si₂H₁₂N₄F⁺ + F⁻ + 3 H₂O", "free_energy_at_25_C_kJ_per_mol": {"ωB97M-V": -78.6, "PBE0-D3(BJ)": -76.2, "r²SCAN-D4": -83.5, "LC-ωPBE-D3(BJ)": -80.4, "ωB97M-V in C-PCM": -73.0}, "energy_without_thermal_terms_by_ωB97M-V_kJ_per_mol": -161.3, "note": "It's the same molecule as intermediate 7, but for its conformer and any protons away from the centre, with a like group named as the one that leaves. So no saddle need be crossed between them.", "centre": "Si2", "centre's_charge": 1.78, "centre's_neighbours": [{"atoms": "Si2–N6", "group": "NH₂, which leaves", "length_ang": 1.706, "bond_order": 0.86, "charge": -1.03, "hydrogen_bonds_accepted": 0}, {"atoms": "Si2–N1", "group": "NH₃", "length_ang": 1.962, "bond_order": 0.46, "charge": -0.79, "hydrogen_bonds_accepted": 0, "angle_from_the_leaving_atom": 89}, {"atoms": "Si2–N3", "group": "NH₃", "length_ang": 1.866, "bond_order": 0.52, "charge": -0.8, "hydrogen_bonds_accepted": 0, "angle_from_the_leaving_atom": 117}, {"atoms": "Si2–N4", "group": "NH(Si)", "length_ang": 1.726, "bond_order": 0.78, "charge": -1.18, "hydrogen_bonds_accepted": 0, "angle_from_the_leaving_atom": 130}, {"atoms": "Si2–F7", "group": "F", "length_ang": 1.716, "bond_order": 0.48, "charge": -0.64, "hydrogen_bonds_accepted": 0, "angle_from_the_leaving_atom": 92}]}, {"point": "saddle 3", "what": "Between the two ends of its descents, Si2–O11 forms and H27 moves from O11 to F7.", "unstable_mode_per_cm": "71i", "that_mode_mostly_changes": ["Si2–O11"], "free_energy_at_25_C_kJ_per_mol": {"ωB97M-V": -38.9, "PBE0-D3(BJ)": -31.8, "r²SCAN-D4": -43.8, "LC-ωPBE-D3(BJ)": -38.9, "ωB97M-V in C-PCM": -24.7}, "energy_without_thermal_terms_by_ωB97M-V_kJ_per_mol": -126.3, "centre": "Si2", "centre's_charge": 1.78, "centre's_neighbours": [{"atoms": "Si2–N6", "group": "NH₂, which leaves", "length_ang": 1.763, "bond_order": 0.75, "charge": -0.99, "hydrogen_bonds_accepted": 1}, {"atoms": "Si2–N1", "group": "NH₃", "length_ang": 1.952, "bond_order": 0.46, "charge": -0.75, "hydrogen_bonds_accepted": 0, "angle_from_the_leaving_atom": 92}, {"atoms": "Si2–N3", "group": "NH₃", "length_ang": 1.926, "bond_order": 0.49, "charge": -0.76, "hydrogen_bonds_accepted": 0, "angle_from_the_leaving_atom": 88}, {"atoms": "Si2–N4", "group": "NH(Si)", "length_ang": 1.731, "bond_order": 0.74, "charge": -1.2, "hydrogen_bonds_accepted": 0, "angle_from_the_leaving_atom": 105}, {"atoms": "Si2–F8", "group": "F", "length_ang": 1.679, "bond_order": 0.54, "charge": -0.61, "hydrogen_bonds_accepted": 0, "angle_from_the_leaving_atom": 156}, {"atoms": "Si2–O11", "group": "OH₂", "length_ang": 2.623, "bond_order": 0.12, "charge": -0.8, "hydrogen_bonds_accepted": 0, "angle_from_the_leaving_atom": 81}]}, {"point": "intermediate 4", "what": "an adduct", "molecules": "Si₂H₁₃N₄OF + HF + 2 H₂O", "free_energy_at_25_C_kJ_per_mol": {"ωB97M-V": -64.8, "PBE0-D3(BJ)": -61.2, "r²SCAN-D4": -73.0, "LC-ωPBE-D3(BJ)": -67.9, "ωB97M-V in C-PCM": -57.5}, "energy_without_thermal_terms_by_ωB97M-V_kJ_per_mol": -146.0, "note": "It's the same molecule as intermediate 5, but for its conformer and any protons away from the centre, with a like group named as the one that leaves. So no saddle need be crossed between them.", "centre": "Si2", "centre's_charge": 1.76, "centre's_neighbours": [{"atoms": "Si2–N6", "group": "NH₂, which leaves", "length_ang": 1.806, "bond_order": 0.66, "charge": -0.99, "hydrogen_bonds_accepted": 1}, {"atoms": "Si2–N1", "group": "NH₃", "length_ang": 1.988, "bond_order": 0.42, "charge": -0.75, "hydrogen_bonds_accepted": 0, "angle_from_the_leaving_atom": 93}, {"atoms": "Si2–N3", "group": "NH₃", "length_ang": 1.975, "bond_order": 0.43, "charge": -0.74, "hydrogen_bonds_accepted": 0, "angle_from_the_leaving_atom": 93}, {"atoms": "Si2–N4", "group": "NH(Si)", "length_ang": 1.789, "bond_order": 0.66, "charge": -1.19, "hydrogen_bonds_accepted": 0, "angle_from_the_leaving_atom": 95}, {"atoms": "Si2–F8", "group": "F", "length_ang": 1.733, "bond_order": 0.47, "charge": -0.64, "hydrogen_bonds_accepted": 0, "angle_from_the_leaving_atom": 175}, {"atoms": "Si2–O11", "group": "OH", "length_ang": 1.828, "bond_order": 0.48, "charge": -0.8, "hydrogen_bonds_accepted": 1, "angle_from_the_leaving_atom": 89}]}, {"point": "intermediate 5", "what": "an adduct", "molecules": "Si₂H₁₃N₄OF + HF + 2 H₂O", "free_energy_at_25_C_kJ_per_mol": {"PBE0-D3(BJ)": -52.6, "r²SCAN-D4": -63.6, "LC-ωPBE-D3(BJ)": -60.6, "ωB97M-V in C-PCM": -46.5}, "energy_without_thermal_terms_by_ωB97M-V_kJ_per_mol": -141.2, "note": "It's the same molecule as intermediate 4, but for its conformer and any protons away from the centre, with a like group named as the one that leaves. So no saddle need be crossed between them.", "centre": "Si2", "centre's_charge": 1.75, "centre's_neighbours": [{"atoms": "Si2–N6", "group": "NH₃, which leaves", "length_ang": 1.985, "bond_order": 0.43, "charge": -0.74, "hydrogen_bonds_accepted": 0}, {"atoms": "Si2–N1", "group": "NH₃", "length_ang": 1.976, "bond_order": 0.44, "charge": -0.75, "hydrogen_bonds_accepted": 0, "angle_from_the_leaving_atom": 173}, {"atoms": "Si2–N3", "group": "NH₂", "length_ang": 1.801, "bond_order": 0.66, "charge": -1.0, "hydrogen_bonds_accepted": 1, "angle_from_the_leaving_atom": 93}, {"atoms": "Si2–N4", "group": "NH(Si)", "length_ang": 1.825, "bond_order": 0.62, "charge": -1.16, "hydrogen_bonds_accepted": 1, "angle_from_the_leaving_atom": 91}, {"atoms": "Si2–F7", "group": "F", "length_ang": 1.736, "bond_order": 0.47, "charge": -0.64, "hydrogen_bonds_accepted": 0, "angle_from_the_leaving_atom": 87}, {"atoms": "Si2–O11", "group": "OH", "length_ang": 1.808, "bond_order": 0.51, "charge": -0.82, "hydrogen_bonds_accepted": 1, "angle_from_the_leaving_atom": 89}]}, {"point": "saddle 4", "what": "Between the two ends of its descents, H29 moves from O10 to N3.", "unstable_mode_per_cm": "936i", "that_mode_mostly_changes": ["N3–H29", "O10–H29"], "free_energy_at_25_C_kJ_per_mol": {"ωB97M-V": -46.9, "PBE0-D3(BJ)": -49.5, "r²SCAN-D4": -63.8, "LC-ωPBE-D3(BJ)": -52.8, "ωB97M-V in C-PCM": -46.7}, "energy_without_thermal_terms_by_ωB97M-V_kJ_per_mol": -121.6, "centre": "Si2", "centre's_charge": 1.77, "centre's_neighbours": [{"atoms": "Si2–N6", "group": "NH₃, which leaves", "length_ang": 2.012, "bond_order": 0.42, "charge": -0.75, "hydrogen_bonds_accepted": 0}, {"atoms": "Si2–N1", "group": "NH₃", "length_ang": 2.014, "bond_order": 0.42, "charge": -0.76, "hydrogen_bonds_accepted": 0, "angle_from_the_leaving_atom": 83}, {"atoms": "Si2–N3", "group": "NH₂", "length_ang": 1.861, "bond_order": 0.58, "charge": -0.89, "hydrogen_bonds_accepted": 1, "angle_from_the_leaving_atom": 171}, {"atoms": "Si2–N4", "group": "NH(Si)", "length_ang": 1.787, "bond_order": 0.66, "charge": -1.19, "hydrogen_bonds_accepted": 0, "angle_from_the_leaving_atom": 90}, {"atoms": "Si2–F8", "group": "F", "length_ang": 1.711, "bond_order": 0.49, "charge": -0.65, "hydrogen_bonds_accepted": 0, "angle_from_the_leaving_atom": 86}, {"atoms": "Si2–O11", "group": "OH", "length_ang": 1.77, "bond_order": 0.53, "charge": -0.83, "hydrogen_bonds_accepted": 1, "angle_from_the_leaving_atom": 89}], "other_changing_bonds": [{"atoms": "N3–H29", "length_ang": 1.332, "bond_order": 0.41}, {"atoms": "O10–H29", "length_ang": 1.185, "bond_order": 0.46}]}, {"point": "intermediate 6", "what": "an adduct", "molecules": "Si₂H₁₄N₄OF⁺ + F⁻ + 2 H₂O", "free_energy_at_25_C_kJ_per_mol": {"ωB97M-V": -119.4, "PBE0-D3(BJ)": -111.4, "r²SCAN-D4": -124.5, "LC-ωPBE-D3(BJ)": -123.9, "ωB97M-V in C-PCM": -103.1}, "energy_without_thermal_terms_by_ωB97M-V_kJ_per_mol": -212.7, "centre": "Si2", "centre's_charge": 1.78, "centre's_neighbours": [{"atoms": "Si2–N6", "group": "NH₃, which leaves", "length_ang": 1.963, "bond_order": 0.47, "charge": -0.76, "hydrogen_bonds_accepted": 0}, {"atoms": "Si2–N1", "group": "NH₃", "length_ang": 1.982, "bond_order": 0.43, "charge": -0.75, "hydrogen_bonds_accepted": 0, "angle_from_the_leaving_atom": 86}, {"atoms": "Si2–N3", "group": "NH₃", "length_ang": 1.953, "bond_order": 0.46, "charge": -0.76, "hydrogen_bonds_accepted": 0, "angle_from_the_leaving_atom": 89}, {"atoms": "Si2–N4", "group": "NH(Si)", "length_ang": 1.781, "bond_order": 0.67, "charge": -1.19, "hydrogen_bonds_accepted": 0, "angle_from_the_leaving_atom": 176}, {"atoms": "Si2–F8", "group": "F", "length_ang": 1.716, "bond_order": 0.48, "charge": -0.64, "hydrogen_bonds_accepted": 0, "angle_from_the_leaving_atom": 86}, {"atoms": "Si2–O11", "group": "OH", "length_ang": 1.732, "bond_order": 0.6, "charge": -0.91, "hydrogen_bonds_accepted": 1, "angle_from_the_leaving_atom": 86}]}, {"point": "saddle 5", "what": "Between the two ends of its descents, Si2–N6 breaks.", "unstable_mode_per_cm": "147i", "that_mode_mostly_changes": ["Si2–N6"], "free_energy_at_25_C_kJ_per_mol": {"ωB97M-V": -85.8, "PBE0-D3(BJ)": -75.0, "r²SCAN-D4": -88.6, "LC-ωPBE-D3(BJ)": -84.1, "ωB97M-V in C-PCM": -72.5}, "energy_without_thermal_terms_by_ωB97M-V_kJ_per_mol": -167.8, "centre": "Si2", "centre's_charge": 1.81, "centre's_neighbours": [{"atoms": "Si2–N6", "group": "NH₃, which leaves", "length_ang": 2.778, "bond_order": 0.11, "charge": -0.84, "hydrogen_bonds_accepted": 0}, {"atoms": "Si2–N1", "group": "NH₃", "length_ang": 1.904, "bond_order": 0.51, "charge": -0.76, "hydrogen_bonds_accepted": 0, "angle_from_the_leaving_atom": 73}, {"atoms": "Si2–N3", "group": "NH₃", "length_ang": 1.925, "bond_order": 0.49, "charge": -0.77, "hydrogen_bonds_accepted": 0, "angle_from_the_leaving_atom": 81}, {"atoms": "Si2–N4", "group": "NH(Si)", "length_ang": 1.737, "bond_order": 0.77, "charge": -1.17, "hydrogen_bonds_accepted": 0, "angle_from_the_leaving_atom": 78}, {"atoms": "Si2–F8", "group": "F", "length_ang": 1.696, "bond_order": 0.51, "charge": -0.62, "hydrogen_bonds_accepted": 0, "angle_from_the_leaving_atom": 89}, {"atoms": "Si2–O11", "group": "OH", "length_ang": 1.684, "bond_order": 0.67, "charge": -0.9, "hydrogen_bonds_accepted": 1, "angle_from_the_leaving_atom": 168}], "other_imaginary_modes_counted_as_real_per_cm": ["24i"]}, {"point": "the products' complex", "molecules": "Si₂H₁₀N₃OF + NH₄⁺ + F⁻ + 2 H₂O", "free_energy_at_25_C_kJ_per_mol": {"ωB97M-V": -127.9, "PBE0-D3(BJ)": -123.0, "r²SCAN-D4": -136.1, "LC-ωPBE-D3(BJ)": -128.9, "ωB97M-V in C-PCM": -115.8}, "energy_without_thermal_terms_by_ωB97M-V_kJ_per_mol": -211.5, "centre": "Si2", "centre's_charge": 1.81, "centre's_neighbours": [{"atoms": "Si2–N6", "group": "NH₄, which leaves", "length_ang": 3.722, "bond_order": 0, "charge": -0.62, "hydrogen_bonds_accepted": 0}, {"atoms": "Si2–N1", "group": "NH₂", "length_ang": 1.749, "bond_order": 0.74, "charge": -1.02, "hydrogen_bonds_accepted": 1}, {"atoms": "Si2–N3", "group": "NH₃", "length_ang": 1.976, "bond_order": 0.43, "charge": -0.77, "hydrogen_bonds_accepted": 0}, {"atoms": "Si2–N4", "group": "NH(Si)", "length_ang": 1.734, "bond_order": 0.76, "charge": -1.19, "hydrogen_bonds_accepted": 0}, {"atoms": "Si2–F8", "group": "F", "length_ang": 1.726, "bond_order": 0.47, "charge": -0.64, "hydrogen_bonds_accepted": 0}, {"atoms": "Si2–O11", "group": "OH", "length_ang": 1.691, "bond_order": 0.67, "charge": -0.89, "hydrogen_bonds_accepted": 1}], "imaginary_modes_counted_as_real_per_cm": ["24i"]}], "barrier": {"at_25_C_kJ_per_mol": {"ωB97M-V": 42.6, "PBE0-D3(BJ)": 46.6, "r²SCAN-D4": 42.2, "LC-ωPBE-D3(BJ)": 45.0}, "range_over_the_methods_kJ_per_mol": 6.1, "that_range_as_percent_of_ωB97M-V's_barrier": 14, "by_ωB97M-V_it_runs": "from intermediate 7, a side well that is reached more easily than that top, to saddle 3", "its_parts_by_ωB97M-V_kJ_per_mol": {"energy_in_a_vacuum": 44.1, "the_continuum": -5.9, "zero_point_energy": 2.0, "thermal_enthalpy": -2.4, "minus_T_times_entropy": 4.8}, "the_same_rise_by_the_structures'_B3LYP-D4_kJ_per_mol": 48.4}, "rates": [{"celsius": 25, "barrier_by_ωB97M-V_kJ_per_mol": 42.6, "log10_of_the_rate_per_second_with_1_mol_per_L_of_etchant_with_its_parts_together": {"ωB97M-V": 5.3, "PBE0-D3(BJ)": 4.6, "r²SCAN-D4": 5.4, "LC-ωPBE-D3(BJ)": 4.9, "ωB97M-V in C-PCM": 4.3}}, {"celsius": 80, "barrier_by_ωB97M-V_kJ_per_mol": 43.4, "log10_of_the_rate_per_second_with_1_mol_per_L_of_etchant_with_its_parts_together": {"ωB97M-V": 6.5, "PBE0-D3(BJ)": 5.9, "r²SCAN-D4": 6.5, "LC-ωPBE-D3(BJ)": 6.1, "ωB97M-V in C-PCM": 5.6}}], "other_minima": [{"point": "intermediate 7", "what": "an adduct", "molecules": "Si₂H₁₂N₄F⁺ + F⁻ + 3 H₂O", "free_energy_at_25_C_kJ_per_mol": {"ωB97M-V": -81.5, "PBE0-D3(BJ)": -78.4, "r²SCAN-D4": -86.0, "LC-ωPBE-D3(BJ)": -83.9, "ωB97M-V in C-PCM": -67.0}, "energy_without_thermal_terms_by_ωB97M-V_kJ_per_mol": -164.4, "note": "It's the same molecule as intermediate 3, but for its conformer and any protons away from the centre, with a like group named as the one that leaves. So no saddle need be crossed between them.", "centre": "Si2", "centre's_charge": 1.78, "centre's_neighbours": [{"atoms": "Si2–N6", "group": "NH₃, which leaves", "length_ang": 1.967, "bond_order": 0.46, "charge": -0.78, "hydrogen_bonds_accepted": 0}, {"atoms": "Si2–N1", "group": "NH₂", "length_ang": 1.703, "bond_order": 0.86, "charge": -1.03, "hydrogen_bonds_accepted": 0, "angle_from_the_leaving_atom": 90}, {"atoms": "Si2–N3", "group": "NH₃", "length_ang": 1.866, "bond_order": 0.53, "charge": -0.8, "hydrogen_bonds_accepted": 0, "angle_from_the_leaving_atom": 87}, {"atoms": "Si2–N4", "group": "NH(Si)", "length_ang": 1.723, "bond_order": 0.79, "charge": -1.18, "hydrogen_bonds_accepted": 0, "angle_from_the_leaving_atom": 90}, {"atoms": "Si2–F7", "group": "F", "length_ang": 1.725, "bond_order": 0.47, "charge": -0.61, "hydrogen_bonds_accepted": 1, "angle_from_the_leaving_atom": 176}]}], "net_reaction": {"about": "That bond's reaction with the neutral reagent, between separate molecules in the continuum with no explicit water, each at 1 mol/L but for water, which is pure. Against eight measured equilibria, ωB97M-V's net reactions are 28 kJ/mol (109%) too favourable for the four in which HF replaces a borate's OH, and 6 (47%) off on average for the rest. Against the NBS tables (Wagman et al., J. Phys. Chem. Ref. Data 11, Suppl. 2, 1982), ωB97M-V in SMD hydrates a lone HF 14 kJ/mol (43%) too weakly, and a water 4 kJ/mol (16%) too strongly, which by itself makes the side with HF too high.", "smiles": "F + N[Si](N)(N)N[SiH3] >> N + N[Si](N)(F)N[SiH3]", "free_energy_at_25_C_kJ_per_mol": {"ωB97M-V": -93.9, "PBE0-D3(BJ)": -90.0, "r²SCAN-D4": -98.1, "LC-ωPBE-D3(BJ)": -90.7, "CCSD(T)": -92.8, "ωB97M-V in C-PCM": -95.0}, "energy_without_thermal_terms_by_ωB97M-V_kJ_per_mol": -90.2}, "other_saddles_or_held_points": {"about": "These are the structures' own B3LYP-D4 energies, with no thermal terms, above the reactants' complex. None is on the paths above.", "list": [{"between": ["intermediate 6", "an adduct"], "is_a_saddle": true, "energy_kJ_per_mol": -23.5, "changing_bonds_ang": ["Si–F 2.81"]}, {"between": ["an adduct", "an adduct"], "is_a_saddle": true, "energy_kJ_per_mol": -20.2, "changing_bonds_ang": ["N–H 1.27", "O–H 1.24"]}, {"between": ["intermediate 7", "intermediate 2"], "is_a_saddle": true, "energy_kJ_per_mol": -18.4, "changing_bonds_ang": ["N–H 1.40", "F–H 1.30", "O–H 1.14", "O–H 1.09"]}, {"between": ["intermediate 3", "an adduct"], "is_a_saddle": true, "energy_kJ_per_mol": 0.0, "changing_bonds_ang": ["Si–O 2.22"]}, {"between": ["intermediate 3", "an adduct"], "is_a_saddle": true, "energy_kJ_per_mol": 0.4, "changing_bonds_ang": ["N–H 1.23", "O–H 1.30"]}, {"between": ["an adduct", "an adduct"], "is_a_saddle": true, "energy_kJ_per_mol": 10.3, "changing_bonds_ang": ["F–H 1.40", "O–H 1.19", "O–H 1.23", "O–H 1.04"]}, {"between": ["intermediate 6", "an adduct"], "is_a_saddle": true, "energy_kJ_per_mol": 12.6, "changing_bonds_ang": ["Si–O 2.88", "O–H 1.53", "O–H 1.03"]}, {"between": ["intermediate 6", "an adduct"], "is_a_saddle": true, "energy_kJ_per_mol": 14.3, "changing_bonds_ang": ["N–H 1.26", "O–H 1.03", "O–H 1.50", "O–H 1.55", "O–H 1.26", "O–H 1.04"]}, {"between": ["the reactants' complex", "an adduct"], "is_a_saddle": true, "energy_kJ_per_mol": 19.3, "changing_bonds_ang": ["Si–O 2.44", "N–H 1.11", "F–H 1.42"]}, {"between": ["the reactants' complex", "intermediate 7"], "is_a_saddle": true, "energy_kJ_per_mol": 24.7, "changing_bonds_ang": ["Si–F 2.71"]}, {"between": ["the reactants' complex", "an adduct"], "is_a_saddle": true, "energy_kJ_per_mol": 28.0, "changing_bonds_ang": ["Si–O 2.65"]}, {"between": ["an adduct", "a side reaction's product"], "is_a_saddle": true, "energy_kJ_per_mol": 32.0, "changing_bonds_ang": ["Si–N 2.59"]}]}, "starts_in_the_search": 8437, "series": ["Si–NH₂, with NH₂ or NHSiH₃ on the centre, in which what changes is the number of NHSiH₃ groups on the centre", "Si(NHSiH₃)(NH₂)₂–NH₂ with each etchant"], "structures_ang": {"the separate cluster": ["N -0.501 1.489 0.628", "Si 0.413 0.029 0.599", "N 2.025 0.571 0.354", "N 0.536 -1.035 1.945", "N -0.399 -0.903 -0.616", "Si -1.293 -0.331 -1.976", "H -0.137 2.301 1.121", "H -1.515 1.454 0.710", "H 2.795 -0.093 0.399", "H 2.219 1.297 -0.332", "H -0.263 -1.604 2.216", "H 1.068 -0.753 2.766", "H -0.229 -1.908 -0.598", "H -1.598 -1.494 -2.849", "H -0.539 0.672 -2.774", "H -2.581 0.309 -1.592"], "the reactants' complex": ["N -0.876 0.554 1.430", "Si -1.097 0.206 -0.202", "N -0.483 1.447 -1.205", "N -2.701 -0.300 -0.478", "Si -3.631 -0.279 -1.944", "N -0.004 -1.195 -0.712", "F 2.627 -1.476 1.802", "F 0.720 -2.750 1.549", "O 2.166 2.120 -0.166", "O 1.995 1.038 2.398", "O 2.774 -0.554 -0.753", "H 0.036 0.810 1.812", "H -1.484 0.152 2.140", "H -0.970 2.343 -1.189", "H -0.225 1.221 -2.167", "H -3.198 -0.653 0.344", "H -4.622 0.828 -1.974", "H -4.368 -1.558 -2.097", "H -2.686 -0.103 -3.073", "H 0.021 -1.930 0.020", "H -0.305 -1.644 -1.586", "H 2.847 -0.907 0.163", "H 1.601 -2.171 1.684", "H 1.253 1.978 -0.508", "H 2.115 1.855 0.781", "H 2.522 1.369 3.140", "H 2.280 0.101 2.258", "H 2.693 0.419 -0.628", "H 1.001 -0.918 -0.839"], "saddle 1": ["N -1.348 -0.677 0.491", "Si 0.222 -0.554 -0.212", "N 0.853 -1.433 -1.519", "N 0.855 1.027 -0.112", "Si 2.133 1.700 -1.062", "N 1.146 -1.446 1.159", "F -1.153 0.293 -2.048", "F -1.908 2.486 -1.787", "O -1.522 1.209 2.581", "O 0.791 0.081 3.550", "O -2.693 -1.708 -2.869", "H -2.123 -0.476 -0.140", "H -1.556 -1.531 1.010", "H 0.464 -1.321 -2.450", "H 1.303 -2.336 -1.391", "H 0.355 1.681 0.489", "H 3.361 0.869 -0.972", "H 1.791 1.827 -2.503", "H 2.423 3.054 -0.527", "H 2.153 -1.493 0.962", "H 0.837 -2.412 1.318", "H 1.048 -0.935 2.067", "H -1.566 1.526 -1.895", "H -1.519 0.591 1.801", "H -1.404 2.093 2.202", "H -0.016 0.584 3.275", "H 1.495 0.746 3.606", "H -2.123 -0.958 -2.568", "H -2.298 -2.490 -2.457"], "intermediate 1": ["N 1.631 -0.245 0.290", "Si 0.392 -0.224 -0.961", "N -1.252 -0.697 -0.530", "N 0.751 0.346 -2.564", "Si 1.277 -0.617 -3.895", "N -0.059 1.639 -0.377", "F -3.107 0.438 2.772", "F 0.765 -1.849 -1.403", "O -0.683 1.863 2.541", "O 0.712 -0.561 2.855", "O -1.738 -1.367 2.050", "H 2.337 -0.968 0.153", "H 2.117 0.635 0.466", "H -1.570 -1.533 -1.021", "H -1.977 0.015 -0.630", "H 0.651 1.338 -2.768", "H 1.463 0.302 -5.051", "H 2.572 -1.307 -3.656", "H 0.295 -1.657 -4.302", "H 0.726 2.286 -0.506", "H -0.840 2.037 -0.908", "H -1.534 -1.151 1.075", "H -0.321 1.699 0.624", "H -0.130 1.095 2.799", "H -2.516 -0.390 2.456", "H 1.096 -0.512 1.923", "H -1.597 1.532 2.647", "H -0.865 -1.219 2.495", "H 1.403 -0.929 3.425"], "intermediate 2": ["N -1.036 -0.993 -0.846", "Si -0.741 0.189 0.744", "N 0.690 -0.771 1.124", "N -2.293 -0.259 1.385", "Si -2.982 0.290 2.868", "N -0.576 1.538 -0.375", "F -0.431 1.222 2.090", "F 3.313 -2.012 -1.555", "O 2.999 -0.137 -0.133", "O 1.134 -0.865 -2.913", "O 1.781 1.624 -1.779", "H -1.163 -1.976 -0.583", "H -0.253 -0.969 -1.524", "H 0.961 -0.714 2.106", "H -1.877 -0.732 -1.370", "H 2.740 0.603 -0.738", "H -4.310 -0.367 3.004", "H -2.178 -0.071 4.066", "H -3.201 1.760 2.915", "H 1.869 -1.398 -2.551", "H -1.175 1.521 -1.201", "H 2.131 -0.340 0.365", "H -0.681 2.452 0.066", "H 3.198 -1.171 -0.899", "H -2.872 -0.914 0.862", "H 1.387 0.056 -2.688", "H 0.931 1.665 -1.237", "H 1.972 2.527 -2.073", "H 0.660 -1.758 0.868"], "saddle 2": ["N -1.007 -1.000 -0.857", "Si -0.741 0.218 0.695", "N 0.734 -0.724 1.098", "N -2.249 -0.283 1.383", "Si -2.924 0.256 2.879", "N -0.582 1.541 -0.443", "F -0.426 1.273 2.017", "F 3.103 -2.064 -1.624", "O 2.887 -0.196 -0.127", "O 1.124 -0.879 -2.907", "O 1.850 1.662 -1.746", "H -1.105 -1.982 -0.577", "H -0.232 -0.966 -1.549", "H 0.981 -0.618 2.084", "H -1.861 -0.772 -1.375", "H 2.667 0.571 -0.723", "H -4.220 -0.453 3.051", "H -2.073 -0.061 4.056", "H -3.197 1.717 2.911", "H 1.861 -1.395 -2.487", "H -1.135 1.493 -1.299", "H 1.905 -0.402 0.425", "H -0.709 2.465 -0.032", "H 3.025 -1.037 -0.779", "H -2.816 -0.962 0.879", "H 1.380 0.050 -2.749", "H 0.979 1.700 -1.245", "H 2.130 2.578 -1.888", "H 0.650 -1.730 0.928"], "intermediate 3": ["N -0.431 -0.117 -1.292", "Si -0.458 1.230 0.135", "N 0.510 0.018 1.171", "N -2.167 1.059 0.315", "Si -3.170 1.875 1.466", "N 0.437 2.282 -0.866", "F -0.394 2.337 1.444", "F 2.080 -0.940 -2.002", "O 3.185 -0.080 0.147", "O 1.525 -3.324 -1.226", "O -0.430 -2.628 0.537", "H 0.534 -0.390 -1.599", "H -0.919 0.228 -2.125", "H 0.471 0.261 2.165", "H -0.903 -0.986 -1.021", "H 3.526 0.812 -0.016", "H -4.563 1.415 1.222", "H -2.823 1.553 2.874", "H -3.147 3.354 1.325", "H 2.321 -3.695 -0.819", "H 0.703 2.092 -1.827", "H 1.520 0.016 0.897", "H 0.705 3.212 -0.560", "H 2.820 -0.389 -0.735", "H -2.667 0.440 -0.321", "H 1.791 -2.410 -1.546", "H -0.528 -3.293 1.234", "H 0.291 -2.967 -0.055", "H 0.179 -0.965 1.074"], "saddle 3": ["N 1.793 -1.040 -1.527", "Si 0.587 -0.460 -0.106", "N -0.098 0.613 1.339", "N -0.325 -1.918 0.085", "Si 0.077 -3.317 1.005", "N -0.357 0.525 -1.223", "F 0.303 3.153 0.409", "F 1.868 -0.831 0.913", "O -2.343 3.290 0.316", "O -3.051 0.636 -0.557", "O 2.202 1.596 -0.324", "H 1.297 -1.307 -2.384", "H 2.441 -0.287 -1.776", "H 0.046 1.634 1.172", "H 2.360 -1.847 -1.249", "H -0.275 1.535 -1.095", "H 0.188 -3.045 2.465", "H -0.993 -4.326 0.801", "H 1.375 -3.910 0.583", "H 2.873 1.574 0.373", "H 0.323 0.373 2.239", "H -1.353 3.251 0.336", "H -2.623 2.388 0.054", "H -2.097 0.490 -0.824", "H -1.238 -1.932 -0.368", "H -3.196 0.031 0.185", "H 1.566 2.321 -0.057", "H -0.242 0.335 -2.218", "H -1.109 0.475 1.434"], "intermediate 4": ["N 1.930 -0.923 -1.472", "Si 0.635 -0.319 -0.089", "N -0.426 0.377 1.424", "N -0.141 -1.929 -0.006", "Si 0.338 -3.266 0.944", "N -0.517 0.342 -1.313", "F 0.647 3.420 -0.497", "F 1.807 -0.833 1.080", "O -1.714 3.335 0.889", "O -2.951 1.266 -0.526", "O 1.526 1.277 -0.090", "H 1.470 -1.502 -2.179", "H 2.380 -0.145 -1.960", "H -0.642 1.378 1.365", "H 2.678 -1.493 -1.067", "H -0.174 1.155 -1.827", "H 0.308 -3.024 2.416", "H -0.599 -4.393 0.673", "H 1.713 -3.758 0.640", "H 2.215 1.334 0.588", "H 0.053 0.222 2.314", "H -0.887 3.429 0.372", "H -2.228 2.651 0.401", "H -2.051 0.874 -0.796", "H -0.998 -2.055 -0.541", "H -3.327 0.625 0.095", "H 1.054 2.415 -0.304", "H -0.778 -0.348 -2.018", "H -1.321 -0.115 1.483"], "intermediate 5": ["N 1.723 -0.905 0.871", "Si 0.381 0.284 0.042", "N -0.108 -0.928 -1.197", "N -0.898 -0.214 1.244", "Si -1.180 0.592 2.746", "N -0.827 1.674 -0.696", "F 0.949 1.499 1.145", "F 1.516 1.170 -3.452", "O -1.142 0.098 -3.555", "O -0.362 -2.907 1.961", "O 1.666 0.859 -1.092", "H 2.506 -1.088 0.239", "H 2.121 -0.502 1.724", "H -0.487 2.080 -1.571", "H 1.319 -1.812 1.133", "H 1.572 1.027 -2.414", "H -0.020 0.435 3.658", "H -1.481 2.049 2.647", "H -2.361 -0.042 3.397", "H -0.799 -3.455 1.293", "H -0.658 -1.702 -0.826", "H -0.334 0.583 -3.799", "H -0.951 2.449 -0.038", "H -0.874 -0.300 -2.672", "H -1.769 -0.508 0.796", "H -0.616 -1.974 1.727", "H 2.191 1.586 -0.727", "H -1.759 1.300 -0.892", "H 0.682 -1.347 -1.691"], "saddle 4": ["N -0.200 0.799 1.899", "Si 0.465 0.755 -0.001", "N 1.546 -0.688 0.458", "N 0.919 0.893 -1.724", "Si 0.357 -0.059 -3.024", "N -0.737 2.356 -0.197", "F -3.058 0.542 -0.939", "F 1.650 1.875 0.517", "O -1.292 -2.582 1.035", "O 0.790 -1.922 2.512", "O -0.908 -0.293 -0.388", "H -0.871 2.922 0.646", "H -1.221 0.846 1.962", "H 2.513 -0.376 0.567", "H 0.169 1.604 2.414", "H -1.674 2.116 -0.541", "H 0.508 -1.529 -2.815", "H -1.074 0.156 -3.378", "H 1.156 0.289 -4.235", "H 0.083 -0.039 2.425", "H 1.568 -1.364 -0.309", "H -0.508 -2.482 1.653", "H -2.112 0.143 -0.702", "H -1.111 -3.379 0.514", "H 1.700 1.513 -1.931", "H 1.461 -2.548 2.818", "H -1.014 -1.145 0.109", "H -0.322 2.973 -0.899", "H 1.217 -1.374 1.552"], "intermediate 6": ["N -0.245 2.502 -0.117", "Si 0.152 0.564 -0.231", "N 0.357 -1.378 -0.250", "N 0.817 0.750 -1.872", "Si -0.034 0.635 -3.354", "N -0.694 0.418 1.535", "F -0.237 -2.197 2.347", "F -1.428 0.343 -0.860", "O 2.171 -1.086 2.704", "O -2.608 -2.756 1.383", "O 1.633 0.770 0.644", "H 0.585 3.033 -0.395", "H -0.986 2.757 -0.777", "H 1.309 -1.618 -0.537", "H -0.529 2.870 0.796", "H -1.693 0.636 1.495", "H 0.939 0.827 -4.465", "H -1.102 1.662 -3.523", "H -0.695 -0.685 -3.563", "H -0.609 -0.533 1.948", "H -0.270 -1.803 -0.937", "H 1.312 -1.571 2.658", "H 1.809 0.958 -1.963", "H -1.710 -2.565 1.766", "H 2.073 -0.402 2.005", "H -2.655 -2.200 0.592", "H 2.426 0.860 0.099", "H -0.272 1.056 2.215", "H 0.184 -1.850 0.657"], "saddle 5": ["N -0.652 0.506 1.359", "Si -0.550 0.521 -0.542", "N 0.048 -1.307 -0.461", "N 0.329 0.781 -2.018", "Si 0.591 2.289 -2.814", "N 2.031 0.953 0.392", "F -0.756 -2.158 2.023", "F -0.837 2.186 -0.404", "O 1.785 -2.063 2.660", "O -3.181 -1.981 0.916", "O -2.128 0.017 -0.842", "H -0.708 -0.451 1.772", "H 0.149 0.979 1.781", "H 1.070 -1.381 -0.463", "H -1.493 1.012 1.654", "H 2.169 1.948 0.205", "H -0.671 2.969 -3.207", "H 1.360 1.998 -4.054", "H 1.381 3.259 -2.010", "H 2.463 0.764 1.300", "H -0.284 -1.827 -1.280", "H 0.815 -2.153 2.465", "H 0.812 -0.010 -2.440", "H -2.331 -2.128 1.397", "H 1.990 -2.795 3.259", "H -2.941 -1.294 0.260", "H -2.769 0.728 -0.988", "H 2.590 0.457 -0.304", "H -0.280 -1.818 0.385"], "the products' complex": ["N 1.024 1.088 0.481", "Si 0.135 0.683 -0.969", "N 0.237 -1.227 -0.473", "N 0.875 0.351 -2.501", "Si 1.224 1.503 -3.740", "N -0.868 0.732 2.615", "F -0.877 -1.857 2.094", "F -0.035 2.351 -1.380", "O 1.637 -2.046 2.832", "O -3.050 -1.396 0.603", "O -1.539 0.509 -0.800", "H 1.694 0.414 0.850", "H 1.447 2.015 0.496", "H 1.198 -1.582 -0.469", "H -1.777 1.173 2.446", "H -0.951 -0.319 2.526", "H 0.013 2.162 -4.298", "H 1.884 0.762 -4.848", "H 2.151 2.581 -3.303", "H -0.176 1.035 1.874", "H -0.281 -1.806 -1.141", "H 1.853 -2.980 2.963", "H 1.159 -0.603 -2.715", "H -2.322 -1.669 1.210", "H 0.680 -2.037 2.570", "H -2.612 -0.717 0.047", "H -2.029 1.325 -0.977", "H -0.533 0.994 3.546", "H -0.162 -1.438 0.461"], "intermediate 7": ["N -2.607 1.446 0.525", "Si -1.188 0.545 0.253", "N 0.006 1.289 -0.974", "N -0.701 -0.978 0.896", "Si 0.115 -1.278 2.394", "N -2.037 -0.358 -1.274", "F -0.348 1.374 1.511", "F 1.816 -0.468 -1.758", "O 2.383 2.161 1.458", "O 3.451 -0.081 0.200", "O -0.048 -2.130 -2.413", "H -2.683 2.102 1.296", "H -3.490 1.303 0.044", "H 0.520 2.076 -0.567", "H 0.740 0.588 -1.299", "H -0.969 -1.822 0.394", "H 1.506 -0.763 2.420", "H -0.598 -0.708 3.566", "H 0.169 -2.754 2.559", "H -2.831 -0.928 -0.964", "H -1.388 -1.004 -1.770", "H -0.450 1.649 -1.820", "H -2.412 0.289 -1.977", "H 1.448 1.926 1.592", "H 2.768 1.368 1.015", "H 3.322 -0.807 0.829", "H 2.829 -0.280 -0.557", "H 0.724 -1.531 -2.202", "H -0.045 -2.225 -3.376"]}, "run_times": ["search by a learned potential (OrbMol-v2) plus a model of solvation (29 atoms): 1,082 s on 32 vCPUs (Intel Xeon).", "convergence of saddles, with the descents to their ends, by B3LYP-D4 in C-PCM water, in PySCF, 18 runs (29 atoms): 147 to 988 s each on 8 vCPUs (AMD EPYC, Intel Xeon).", "relaxation of the lowest candidates by B3LYP-D4 in C-PCM water, in PySCF, 13 runs (29 atoms): 65 to 558 s each on 8 vCPUs (AMD EPYC, Intel Xeon).", "vibrations by B3LYP-D4 in C-PCM water, in PySCF, 17 runs (14 to 29 atoms): 147 to 1,629 s each on 16 vCPUs (AMD EPYC, Intel Xeon).", "def2-TZVPD single points in PySCF, in four functionals in SMD water, and in ωB97M-V also in C-PCM and a vacuum, 26 runs (2 to 29 atoms): 11 to 1,576 s each on 4 vCPUs (AMD EPYC, Intel Xeon).", "search by a learned potential (OrbMol-v2) plus a model of solvation, 3 runs (13 to 16 atoms): 159 to 227 s each on 16 vCPUs (AMD EPYC).", "relaxation of the lowest candidates by B3LYP-D4 in C-PCM water, in PySCF, 5 runs (2 to 16 atoms): 12 to 183 s each on 4 vCPUs (AMD EPYC, Intel Xeon).", "vibrations by B3LYP-D4 in C-PCM water, in PySCF, 3 runs (2 to 13 atoms): 7 to 175 s each on 4 vCPUs (AMD EPYC).", "search by a learned potential (OrbMol-v2) plus a model of solvation, 2 runs (2 to 4 atoms): 11 to 14 s each on 4 vCPUs (AMD EPYC)."]}